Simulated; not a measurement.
{"formula": "Cs2KTlBr6", "space_group": "Fm-3m", "property": "effective masses", "method": {"name": "r²SCAN+rVV10 without spin–orbit coupling or phonons, as the bare bands' conductivity masses, averaged over each edge's carriers at 300 K", "program": "The DFT code and BoltzTraP2 26.3.1", "known_error": "In our tests against HSE06 with spin–orbit coupling, r²SCAN's mean masses were 8% off for the electrons of 12 semiconductors and 13% off for the holes of nine, which were mostly too light."}, "notes": ["The distance to the next band is the least at one k-point, among the states within 0.1 eV of the edge.", "Spin–orbit coupling on its heavy atoms can change the masses markedly.", "Spin–orbit coupling splits a degenerate valence top, and in our tests on nine cubic crystals made the holes' density-of-states mass 1.8 times lighter.", "The remaining notes are on the crystal's structure and ground state.", "The gap of a halide in r²SCAN+rVV10 is typically 25 to 35% too narrow, by our tests."], "structure": {"cell": {"a": 11.552}, "sites": [["Cs", "8c", 0.25, 0.25, 0.25], ["K", "4a", 0, 0, 0], ["Tl", "4b", 0.5, 0.5, 0.5], ["Br", "24e", 0.2636, 0, 0]], "relaxed_in": "r²SCAN+rVV10", "starting_structure": "a calculated one from the Materials Project"}, "values": {"electron_mass_mₑ": 0.46, "electron_density_of_states_mass_mₑ": 0.44, "effective_density_of_conduction_states_at_300_K_per_cm3": 7.3e+18, "conduction_bottom_at": "Γ", "distance_to_the_next_conduction_band_eV": 3.38, "hole_mass_mₑ": 2.4, "hole_density_of_states_mass_mₑ": 8.4, "effective_density_of_valence_states_at_300_K_per_cm3": 6.1e+20, "valence_top_at": "Γ", "distance_to_the_next_valence_band_eV": 0.0}, "ground_state": {"method": "r²SCAN+rVV10", "program": "dft", "energy_above_hull_meV_per_atom": 34, "magnetic_order": "none"}, "notes_on_the_results": {"notes": ["Three bands meet at the valence top, to within 5 meV."]}, "run_times": {"this_property": ["r²SCAN+rVV10 single point with band energies, 2 runs (10 atoms, 3×3×3 k-mesh): 7 s (bands at 10 k-points) and 10 s (bands at 30 k-points) on 4 vCPUs.", "r²SCAN+rVV10 single point with band energies, 4 runs (10 atoms, 3×3×3 k-mesh): from 4 s (bands at 61 k-points) to 18 s (bands at 320 k-points) on 16 vCPUs, summing to 45 s.", "BoltzTraP2, band interpolation and Boltzmann transport (10 atoms, 9 bands, 249 irreducible k-points): 8 s on 4 vCPUs (AMD EPYC).", "Together these used 14 vCPU-minutes."]}}